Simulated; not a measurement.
{"formula": "Rb2TeI6", "space_group": "Fm-3m", "property": "relaxed structure and ground state", "method": {"name": "r²SCAN+D3", "program": "dft", "in_general": "The crystal is relaxed with density functional theory in a plane-wave PAW code, using r²SCAN+D3, with spin. That is r²SCAN, a meta-GGA functional, with the D3(BJ) correction for dispersion forces. DFT starts from a learned potential's guess (PET-MAD or PET-OMat) where that lies near the starting structure, and from the starting structure too where the guess goes far. A few collinear magnetic orders are tried wherever a moment survives, and the relaxation keeps the starting symmetry unless such an order lowers it. All this is at 0 K, for perfectly ordered crystals, without zero-point energy, spin–orbit coupling or a Hubbard U. D3 adds an attraction between pairs of atoms, whose strength goes by their elements and their numbers of neighbours. It is used with Becke–Johnson damping and without its three-body term. D4 has one, but its pair terms differ too, since they depend on charges and have other fitted numbers. In the binding between layers, chains or molecules, that difference outweighed the triples in about half of 38 crystals that we compared. For some elements the pairs' strength can change abruptly with the number of neighbours, which put steps of up to 75 meV per atom in the energies of their measured crystals as we scaled the cells. Such steps turned up with Cr, Mn, Fe, Co, Ni, Ge, Mo, Tc, Ru, Pd, In, Sn, W, Re, Tl and Pb, though seldom with some of them.", "caveats": ["Spin–orbit coupling, which is left out, may narrow this gap. In our tests on 207 iodides, pooled over methods from PBE and r²SCAN to hybrids and G₀W₀, it took 0.2 eV off the gap in the median, and up to 0.5."]}, "structure": {"cell": {"a": 11.627}, "sites": [["Rb", "8c", 0.25, 0.25, 0.25], ["Te", "4a", 0, 0, 0], ["I", "24e", 0.2527, 0, 0]], "relaxed_in": "r²SCAN+D3", "starting_structure": "a calculated one from the Materials Cloud three-dimensional crystals database, as copied in the data set Massive Atomic Diversity", "before_relaxation": {"space_group": "Fm-3m", "cell": {"a": 11.494}, "sites": [["Rb", "8c", 0.25, 0.25, 0.25], ["Te", "4a", 0, 0, 0], ["I", "24e", 0.2546, 0, 0]]}}, "values": {"volume_Å3_per_atom": 43.66, "density_g_per_cm3": 4.48, "formation_energy_eV_per_atom": -0.884, "band_gap_eV": 1.45, "least_direct_gap_eV": 1.81, "magnetic_order": "none"}, "notes_on_the_results": {"notes": ["Relaxed Rb₂TeI₆: space group Fm-3m, 9 atoms in the primitive cell, 43.66 Å³ per atom, 4.48 g/cm³", "Neighbours: Rb has 12 I at 4.11 Å [RbI₁₂ cuboctahedron]. Te has 6 I at 2.94 Å [TeI₆ octahedron]. I has 1 Te at 2.94 Å and 4 Rb at 4.11 Å.", "Formation energy: −0.884 eV per atom, from bcc Rb (space group Im-3m), trigonal Te (space group P3_121) and solid I₂ (space group Cmce).", "Magnetism: no moments survive from a start with parallel spins.", "Band gap (r²SCAN+D3): 1.45 eV, indirect, from Γ to L. The least direct gap is 1.81 eV, at L. Spin–orbit coupling, which is left out, may narrow this gap. In our tests on 207 iodides, pooled over methods from PBE and r²SCAN to hybrids and G₀W₀, it took 0.2 eV off the gap in the median, and up to 0.5."]}, "run_times": {"this_calculation": ["r²SCAN+D3 single point (9 atoms, 3×3×3 k-mesh, spin-polarised): 9 s on 4 vCPUs (AMD EPYC).", "r²SCAN+D3 relaxation, 2 runs (9 atoms): 8 s (3×3×3 k-mesh, 6 steps) and 14 s (5×5×5 k-mesh, 2 steps) on 4 vCPUs.", "r²SCAN+D3 single point with band energies, 2 runs (9 atoms, 3×3×3 k-mesh): 8 s (bands at 16 k-points) and 16 s (bands at 22 k-points) on 4 vCPUs.", "s-dftd3, D3 dispersion energies at several volumes (9 atoms): 1 s on 4 vCPUs (Intel Xeon).", "Together these used 3.7 vCPU-minutes."]}}